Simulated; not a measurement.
{"formula": "K2P2S6", "space_group": "Immm", "property": "spin–orbit splittings at the band edges", "method": {"name": "r²SCAN with spin–orbit coupling", "program": "dft", "known_error": "In our tests on 11 semiconductors with no atom heavier than tellurium, r²SCAN's split-off energies were typically 5% under the measured ones (in Carrier and Wei, arXiv:cond-mat/0403409), while its gaps are usually too narrow, and its spin splittings have had only one test against measurement (Sakano et al., arXiv:1205.3005)."}, "notes": ["The bands, and so the gap, were made self-consistent with spin–orbit coupling, with no atom moved.", "The crystal has an inversion, which with time reversal keeps every level twofold, so no band's spins are split.", "Coordinates of k are in the reciprocal axes of the conventional cell.", "The remaining notes are on the crystal's structure and ground state.", "The gap in r²SCAN+rVV10 is typically 20 to 30% too narrow, by our tests."], "values": {"r²SCAN_gap_without_the_coupling_eV": 1.92, "r²SCAN_gap_with_the_coupling_eV": 1.92, "valence_top_at": "near k = (0, 0, 0.33)", "conduction_bottom_at": "zone-boundary point k = (0, 0.5, 0.5)", "valence_spin_splitting_meV": 0, "valence_spin_splitting_coefficient_α_eV_Å": 0, "conduction_spin_splitting_meV": 0, "conduction_spin_splitting_coefficient_α_eV_Å": 0}, "structure": {"cell": {"a": 6.828, "b": 8.12, "c": 9.082}, "sites": [["K", "4g", 0, 0.2581, 0], ["P", "4i", 0, 0, 0.3383], ["S", "4h", 0, 0.1926, 0.5], ["S", "8m", 0.2478, 0, 0.2267]], "relaxed_in": "r²SCAN+rVV10", "starting_structure": "a calculated one from the Materials Project"}, "ground_state": {"method": "r²SCAN+rVV10", "program": "dft", "energy_above_hull_meV_per_atom": 0, "magnetic_order": "none"}, "notes_on_the_results": {"notes": ["Without the coupling, neither edge is a threefold level that lies clear of the other bands, so no split-off energy is given."]}, "run_times": {"this_property": ["r²SCAN single point, 2 runs (10 atoms): 6 s (45 k-points) and 10 s (144 k-points) on 4 vCPUs (AMD EPYC).", "r²SCAN single point with band energies, 2 runs (10 atoms, 45 k-points): 7 s (bands at 16 k-points) and 10 s (bands at 52 k-points) on 4 vCPUs (AMD EPYC).", "r²SCAN+SOC single point with band energies (10 atoms, 45 k-points, with a search for the band edges over many further k-points): 10 s on 16 vCPUs (AMD EPYC).", "Together these used 4.9 vCPU-minutes."]}}